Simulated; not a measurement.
{"formula": "Sc4Ga2O", "space_group": "P2_1/m", "property": "electric field gradients and quadrupole couplings", "method": {"name": "r²SCAN", "program": "dft", "known_error": "In our tests on 74 crystals, 83 quadrupole couplings of various elements lay typically 10% from the measured ones, and within 25% four times in five, though small ones can be far off."}, "notes": ["The gradients are for atoms at rest. Vzz is the tensor's principal value of largest size. A coupling is the size of eQVzz/h, for the isotope's tabulated quadrupole moment Q (Stone, IAEA, INDC(NDS)-0833, 2021). A site's number counts its element's sites in the structure's order."], "caution": "Some of these results are doubtful; see the notes after them.", "values": {"sites": {"Sc1": {"Vzz_1e21_V_per_m2": -6.02, "asymmetry": 0.33, "isotope": "45Sc", "quadrupole_coupling_size_MHz": 32.0, "highest_NQR_line_MHz": 6.79}, "Sc2": {"Vzz_1e21_V_per_m2": -4.86, "asymmetry": 0.75, "isotope": "45Sc", "quadrupole_coupling_size_MHz": 25.9, "highest_NQR_line_MHz": 5.2}, "Sc3": {"Vzz_1e21_V_per_m2": -3.04, "asymmetry": 0.63, "isotope": "45Sc", "quadrupole_coupling_size_MHz": 16.1, "highest_NQR_line_MHz": 3.32}, "Ga1": {"Vzz_1e21_V_per_m2": -3.68, "asymmetry": 0.15, "Vzz_axis": "at 34° to its shortest bond (to Sc)", "isotope": "69Ga", "quadrupole_coupling_size_MHz": 15.2, "highest_NQR_line_MHz": 7.63}, "Ga2": {"Vzz_1e21_V_per_m2": 6.11, "asymmetry": 0.49, "Vzz_axis": "at 55° to its shortest bond (to Sc)", "isotope": "69Ga", "quadrupole_coupling_size_MHz": 25.3, "highest_NQR_line_MHz": 13.1}, "O": {"Vzz_1e21_V_per_m2": -0.29, "asymmetry": 0.92, "isotope": "17O", "quadrupole_coupling_size_MHz": 0.178, "highest_NQR_line_MHz": 0.048}}}, "structure": {"cell": {"a": 5.768, "b": 6.206, "c": 8.051, "beta": 110.08}, "sites": [["Sc", "2e", 0.0697, 0.25, 0.3575], ["Sc", "2e", 0.1202, 0.25, 0.939], ["Sc", "4f", 0.4692, 0.5008, 0.7279], ["Ga", "2e", 0.6921, 0.25, 0.0274], ["Ga", "2e", 0.7925, 0.25, 0.5811], ["O", "2e", 0.2872, 0.25, 0.2042]], "relaxed_in": "r²SCAN", "starting_structure": "a calculated one from the Alexandria database"}, "ground_state": {"method": "r²SCAN", "program": "dft", "energy_above_hull_meV_per_atom": 83, "magnetic_order": "none"}, "notes_on_the_results": {"notes": ["By Löwdin's projections, Ga1's p orbital along the axis of Vzz holds 1.01 electrons, and the two across it 0.96 each on average; Ga2's p orbital along the axis of Vzz holds 0.95 electrons, and the two across it 1.01 each on average. These counts move charge from anions to cations, so they compare only between sites with like neighbours, and to about 0.03 electron. In our tests an imbalance of under 0.2 electron followed the gradient poorly.", "At Sc1, Sc2, Sc3 and O, a coarser mesh of k-points may change the gradient by up to a quarter, or by 0.04 × 10²¹ V/m² where it is small.", "Where the asymmetry is near 1, Vzz's sign and axis say little."]}, "run_times": {"this_property": ["r²SCAN single point with electric field gradients, 2 runs (14 atoms): 15 s (350 k-points) and 29 s (700 k-points) on 16 vCPUs (AMD EPYC).", "r²SCAN single point (14 atoms, 350 k-points): 26 s on 16 vCPUs (AMD EPYC).", "Together these used 19 vCPU-minutes."]}}